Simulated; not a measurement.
{"series": "A metal's adatom takes a ligand from the terrace and desorbs (the metal and its face: Al on Al(111); the element that it takes: Cl; the atoms of that element that it already has: 1; its other ligands, which are O atoms: 0)", "what_changes": "the atoms of that element on the cell's terrace", "about": "These values are gathered from the members' own records, and the series may have further members that aren't given here. A pair of members is compared in the methods that have both. The methods disagree on it if two put it in opposite orders, each by more than any stated margin, and it's otherwise too close to tell if one is within that margin. Signs are counted likewise. A percentage is null where the mean size is within the margin. Agreement between methods doesn't show that they're right.", "quantities": [{"quantity": "the barrier to the ligand's uptake, from the lowest earlier minimum, in eV", "methods_and_checks": ["Plane-wave PAW DFT on slabs in the DFT code, with no zero-point terms. A learned potential proposed the structures, r²SCAN+rVV10 converged them, and any other method is a single point on those. This sort of step hasn't been checked against measurements. In a related check of 14 measured bonds of H, O, Cl and I atoms to metals, r²SCAN+rVV10 overbound by a mean 12% (28% in the four with a halogen), where RPBE erred by 5%. RPBE has no dispersion term, so can put a state that dispersion binds, as it does a large adsorbed molecule, far too high. The methods' agreement is therefore also counted without it. Each member's path starts from just one arrangement. So a difference of several tenths of an eV, or as much as a barrier itself, may only reflect the side from which the ligand comes, or a missed path."], "members": [{"member": "1", "note": "Its own record lists a doubt. Its saddle is very loose, or another motion's. The barrier's saddle is that of the approach across the terrace, with the new bond's atoms still 3.7 Å apart.", "r²SCAN+rVV10": 0.04, "rev-vdW-DF2": 0.04, "RPBE": 0.06}, {"member": "4", "note": "Another ligand's bond also changes on the way, so the path isn't that of this uptake alone."}, {"member": "6", "note": "Its own record lists a doubt. The barrier's saddle is that of the approach across the terrace, with the new bond's atoms still 3.7 Å apart.", "r²SCAN+rVV10": 0.0, "rev-vdW-DF2": 0.0, "RPBE": -0.01}], "agreement": {"margin": 0.03, "all methods but RPBE": {"on_each_member's_sign": {"agree": 1, "disagree": 0, "too_close_to_tell": 1}, "on_each_pair's_order": {"agree": 1, "disagree": 0}}, "all methods": {"on_each_member's_sign": {"agree": 1, "disagree": 0, "too_close_to_tell": 1}, "on_each_pair's_order": {"agree": 1, "disagree": 0}}, "rev-vdW-DF2 against r²SCAN+rVV10": {"on_each_member's_sign": {"agree": 1, "disagree": 0, "too_close_to_tell": 1}, "on_each_pair's_order": {"agree": 1, "disagree": 0}, "mean_difference": 0.0, "mean_absolute_difference_as_percent_of_the_mean_size": null, "mean_absolute_difference_in_changes_between_members_as_percent_of_their_mean_size": 0.0}, "RPBE against r²SCAN+rVV10": {"on_each_member's_sign": {"agree": 1, "disagree": 0, "too_close_to_tell": 1}, "on_each_pair's_order": {"agree": 1, "disagree": 0}, "mean_difference": 0.005, "mean_absolute_difference_as_percent_of_the_mean_size": null, "mean_absolute_difference_in_changes_between_members_as_percent_of_their_mean_size": 75.0}}}, {"quantity": "the reaction energy of the ligand's uptake, to the lowest adsorbed product found, in eV", "methods_and_checks": ["Plane-wave PAW DFT on slabs in the DFT code, with no zero-point terms. A learned potential proposed the structures, r²SCAN+rVV10 converged them, and any other method is a single point on those. This sort of step hasn't been checked against measurements. In a related check of 14 measured bonds of H, O, Cl and I atoms to metals, r²SCAN+rVV10 overbound by a mean 12% (28% in the four with a halogen), where RPBE erred by 5%. RPBE has no dispersion term, so can put a state that dispersion binds, as it does a large adsorbed molecule, far too high. The methods' agreement is therefore also counted without it."], "members": [{"member": "1", "note": "Its own record lists a doubt.", "r²SCAN+rVV10": -0.35, "rev-vdW-DF2": -0.3, "RPBE": -0.26}, {"member": "4", "note": "Its own record lists a doubt.", "r²SCAN+rVV10": -0.5, "rev-vdW-DF2": -0.43, "RPBE": -0.46}, {"member": "6", "note": "Its own record lists a doubt.", "r²SCAN+rVV10": -0.49, "rev-vdW-DF2": -0.43, "RPBE": -0.46}], "agreement": {"margin": 0.03, "all methods but RPBE": {"on_each_member's_sign": {"agree": 3, "disagree": 0}, "on_each_pair's_order": {"agree": 2, "disagree": 0, "too_close_to_tell": 1}}, "all methods": {"on_each_member's_sign": {"agree": 3, "disagree": 0}, "on_each_pair's_order": {"agree": 2, "disagree": 0, "too_close_to_tell": 1}}, "rev-vdW-DF2 against r²SCAN+rVV10": {"on_each_member's_sign": {"agree": 3, "disagree": 0}, "on_each_pair's_order": {"agree": 2, "disagree": 0, "too_close_to_tell": 1}, "mean_difference": 0.06, "mean_absolute_difference_as_percent_of_the_mean_size": 13.4, "mean_absolute_difference_in_changes_between_members_as_percent_of_their_mean_size": 13.3}, "RPBE against r²SCAN+rVV10": {"on_each_member's_sign": {"agree": 3, "disagree": 0}, "on_each_pair's_order": {"agree": 2, "disagree": 0, "too_close_to_tell": 1}, "mean_difference": 0.0533, "mean_absolute_difference_as_percent_of_the_mean_size": 11.9, "mean_absolute_difference_in_changes_between_members_as_percent_of_their_mean_size": 40.0}}}, {"quantity": "the desorption energy of the lowest adsorbed product found, in eV", "methods_and_checks": ["Plane-wave PAW DFT on slabs in the DFT code, with no zero-point terms. A learned potential proposed the structures, r²SCAN+rVV10 converged them, and any other method is a single point on those. This sort of step hasn't been checked against measurements. In a related check of 14 measured bonds of H, O, Cl and I atoms to metals, r²SCAN+rVV10 overbound by a mean 12% (28% in the four with a halogen), where RPBE erred by 5%. RPBE has no dispersion term, so can put a state that dispersion binds, as it does a large adsorbed molecule, far too high. The methods' agreement is therefore also counted without it."], "members": [{"member": "1", "note": "Its own record lists a doubt.", "r²SCAN+rVV10": 2.23, "rev-vdW-DF2": 2.17, "RPBE": 1.59}, {"member": "4", "note": "Its own record lists a doubt.", "r²SCAN+rVV10": 2.19, "rev-vdW-DF2": 2.13, "RPBE": 1.44}, {"member": "6", "note": "Its own record lists a doubt.", "r²SCAN+rVV10": 2.21, "rev-vdW-DF2": 2.16, "RPBE": 1.39}], "agreement": {"margin": 0.03, "all methods but RPBE": {"on_each_member's_sign": {"agree": 3, "disagree": 0}, "on_each_pair's_order": {"agree": 1, "disagree": 0, "too_close_to_tell": 2}}, "all methods": {"on_each_member's_sign": {"agree": 3, "disagree": 0}, "on_each_pair's_order": {"agree": 1, "disagree": 0, "too_close_to_tell": 2}}, "rev-vdW-DF2 against r²SCAN+rVV10": {"on_each_member's_sign": {"agree": 3, "disagree": 0}, "on_each_pair's_order": {"agree": 1, "disagree": 0, "too_close_to_tell": 2}, "mean_difference": -0.0567, "mean_absolute_difference_as_percent_of_the_mean_size": 2.6, "mean_absolute_difference_in_changes_between_members_as_percent_of_their_mean_size": null}, "RPBE against r²SCAN+rVV10": {"on_each_member's_sign": {"agree": 3, "disagree": 0}, "on_each_pair's_order": {"agree": 1, "disagree": 0, "too_close_to_tell": 2}, "mean_difference": -0.737, "mean_absolute_difference_as_percent_of_the_mean_size": 33.3, "mean_absolute_difference_in_changes_between_members_as_percent_of_their_mean_size": null}}}, {"quantity": "the reaction energy, to the product in the gas, in eV", "methods_and_checks": ["Plane-wave PAW DFT on slabs in the DFT code, with no zero-point terms. A learned potential proposed the structures, r²SCAN+rVV10 converged them, and any other method is a single point on those. This sort of step hasn't been checked against measurements. In a related check of 14 measured bonds of H, O, Cl and I atoms to metals, r²SCAN+rVV10 overbound by a mean 12% (28% in the four with a halogen), where RPBE erred by 5%. RPBE has no dispersion term, so can put a state that dispersion binds, as it does a large adsorbed molecule, far too high. The methods' agreement is therefore also counted without it."], "members": [{"member": "1", "note": "Its own record lists a doubt.", "r²SCAN+rVV10": 1.88, "rev-vdW-DF2": 1.88, "RPBE": 1.33}, {"member": "4", "note": "Its own record lists a doubt.", "r²SCAN+rVV10": 1.69, "rev-vdW-DF2": 1.69, "RPBE": 0.99}, {"member": "6", "note": "Its own record lists a doubt.", "r²SCAN+rVV10": 1.72, "rev-vdW-DF2": 1.73, "RPBE": 0.93}], "agreement": {"margin": 0.03, "all methods but RPBE": {"on_each_member's_sign": {"agree": 3, "disagree": 0}, "on_each_pair's_order": {"agree": 2, "disagree": 0, "too_close_to_tell": 1}}, "all methods": {"on_each_member's_sign": {"agree": 3, "disagree": 0}, "on_each_pair's_order": {"agree": 2, "disagree": 1}}, "rev-vdW-DF2 against r²SCAN+rVV10": {"on_each_member's_sign": {"agree": 3, "disagree": 0}, "on_each_pair's_order": {"agree": 2, "disagree": 0, "too_close_to_tell": 1}, "mean_difference": 0.00333, "mean_absolute_difference_as_percent_of_the_mean_size": 0.2, "mean_absolute_difference_in_changes_between_members_as_percent_of_their_mean_size": 5.3}, "RPBE against r²SCAN+rVV10": {"on_each_member's_sign": {"agree": 3, "disagree": 0}, "on_each_pair's_order": {"agree": 2, "disagree": 0, "too_close_to_tell": 1}, "mean_difference": -0.68, "mean_absolute_difference_as_percent_of_the_mean_size": 38.6, "mean_absolute_difference_in_changes_between_members_as_percent_of_their_mean_size": 126.3}}}]}